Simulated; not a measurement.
{"formula": "CaSnO3", "space_group": "C2/c", "property": "electric field gradients and quadrupole couplings", "method": {"name": "r²SCAN", "program": "dft", "known_error": "In our tests on 74 crystals, 83 quadrupole couplings of various elements lay typically 10% from the measured ones, and within 25% four times in five, though small ones can be far off."}, "notes": ["The gradients are for atoms at rest. Vzz is the tensor's principal value of largest size. A coupling is the size of eQVzz/h, for the isotope's tabulated quadrupole moment Q (Stone, IAEA, INDC(NDS)-0833, 2021). A site's number counts its element's sites in the structure's order.", "Spin–orbit coupling is left out, which can move the gradients at and beside Sn. In our tests it moved some heavy elements' by next to nothing, and Bi's in Bi₂Se₃ by over half.", "The remaining notes are on the crystal's structure and ground state.", "The gap in r²SCAN is typically 20 to 30% too narrow, by our tests."], "structure": {"cell": {"a": 9.719, "b": 5.644, "c": 9.68, "beta": 109.43}, "sites": [["Ca", "8f", 0.1362, 0.2247, 0.6353], ["Sn", "4c", 0.25, 0.25, 0], ["Sn", "4e", 0, 0.2599, 0.25], ["O", "8f", 0.0708, 0.2406, 0.0707], ["O", "8f", 0.1523, 0.4841, 0.8368], ["O", "8f", 0.1596, 0.0164, 0.3521]], "relaxed_in": "r²SCAN", "starting_structure": "a calculated one from the Alexandria database"}, "values": {"sites": {"Ca": {"Vzz_1e21_V_per_m2": -2.78, "asymmetry": 0.69, "isotope": "43Ca", "quadrupole_coupling_size_MHz": 2.74, "highest_NQR_line_MHz": 0.558}, "Sn1": {"Vzz_1e21_V_per_m2": -2.86, "asymmetry": 0.32}, "Sn2": {"Vzz_1e21_V_per_m2": -1.71, "asymmetry": 0.31}, "O1": {"Vzz_1e21_V_per_m2": 8.89, "asymmetry": 0.09, "Vzz_axis": "at 17° to its shortest bond (to Sn)", "isotope": "17O", "quadrupole_coupling_size_MHz": 5.5, "highest_NQR_line_MHz": 1.65}, "O2": {"Vzz_1e21_V_per_m2": 8.54, "asymmetry": 0.11, "Vzz_axis": "at 14° to its shortest bond (to Sn)", "isotope": "17O", "quadrupole_coupling_size_MHz": 5.28, "highest_NQR_line_MHz": 1.58}, "O3": {"Vzz_1e21_V_per_m2": 8.58, "asymmetry": 0.1, "Vzz_axis": "at 12° to its shortest bond (to Sn)", "isotope": "17O", "quadrupole_coupling_size_MHz": 5.31, "highest_NQR_line_MHz": 1.59}}}, "ground_state": {"method": "r²SCAN", "program": "dft", "energy_above_hull_meV_per_atom": 30, "magnetic_order": "none"}, "notes_on_the_results": {"notes": ["By Löwdin's projections, O1's p orbital along the axis of Vzz holds 1.55 electrons, and the two across it 1.78 each on average; O2's p orbital along the axis of Vzz holds 1.55 electrons, and the two across it 1.78 each on average; O3's p orbital along the axis of Vzz holds 1.55 electrons, and the two across it 1.78 each on average. These counts move charge from anions to cations, so they compare only between sites with like neighbours, and to about 0.03 electron. In our tests such counts followed large changes of a gradient, but not always those of about 10%.", "The remaining notes are on the crystal's structure and ground state.", "The crystal lies 30 meV per atom above another structure of this formula, a measured one (COD 9015404) in space group Pnma."]}, "run_times": {"this_property": ["r²SCAN single point with electric field gradients (20 atoms, 192 k-points): 9 s on 16 vCPUs (AMD EPYC).", "r²SCAN single point (20 atoms, 192 k-points): 12 s on 16 vCPUs (AMD EPYC).", "Together these used 5.6 vCPU-minutes."]}}